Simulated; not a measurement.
{"formula": "As2Se3", "space_group": "P2_1/c", "property": "a dopant's or impurity's charge states, levels and formation energy", "of": {"defect": "Mg on As's site", "site": ["As", "4e", 0.3747, 0.1973, 0.7645]}, "series": ["Guests on As's site in As2Se3 (P2_1/c)", "Mg on As's site in different crystals"], "results": {"r²SCAN+rVV10": {"method": {"name": "r²SCAN+rVV10 supercell at one k-point, searched from several starting structures in PBEsol, corrected for its size, and set against HSE06's band edges, with the energies of the states that are stable or nearly so from a larger supercell of 120 atoms at four k-points", "program": "VASP 6.6.1 for the supercells and the alignment of the band edges, and our DFT code for the host's permittivities, gap in HSE06 and competing phases, with our own scripts for the search, the relaxations and the size correction", "known_error": "As it's run here, 23 levels of single acceptors were 0.20 eV from measured ones on average, or 48% of their mean depth, and mostly too deep. It gave no value for 1 more, which may be the harder ones. The tests of the method as it's run here weren't blind: the calculation, and our rules for which values count, were refined after results on those cases had been seen, though nothing was fitted to them. With earlier builds and no larger supercell, a blind test missed our pass mark on 15 acceptors, whose depths were 0.20 eV from measured ones on average (75% of the mean depth), and mostly too large. Formation energies were checked only for 8 interstitial 3d metals in Si, and were 0.43 eV (16%) from measured ones on average, and mostly too low.", "formation_energies": "They are VASP's, all raised by 0.03 eV, which is our DFT code's difference from it on single points at a charge of −1, each with its own elements. That is because VASP's PAW files here are lighter."}, "values": {"host_band_gap_in_HSE06_eV": 2.0, "stable_charges": [3, 1, -1], "further_charges_may_be_stable": true, "transition_levels": [{"charges": "+3/+1", "above_valence_band_eV": 0.11, "below_conduction_band_eV": 1.89}, {"charges": "+1/-1", "above_valence_band_eV": 0.55, "below_conduction_band_eV": 1.45}], "formation_energy_with_fermi_level_at_valence_band_top_eV": {"+3": 0.76, "+2": 0.99, "+1": 0.99, "-1": 2.08}, "formation_energy_with_fermi_level_in_mid_gap_eV": 1.08, "growth_for_these_energies": {"favours_the_defect": "most", "chemical_potentials_from_elements_at_0_K_eV": {"Mg": -2.88, "As": -0.24}, "in_equilibrium_with": ["solid MgSe₂ from the Materials Project", "solid MgSe from the Materials Project"]}}, "bader_charges": {"method": "Bader's partition of r²SCAN+rVV10's density in our DFT code, on VASP's structures and spins, in units of e. They are usually much smaller than formal charges.", "by_the_cell's_charge": {"+3": {"guest": 1.65, "atom_that_it_replaces": 0.55, "nearest_neighbours": [{"element": "Se", "count": 4, "mean_charge": -0.49, "in_the_perfect_crystal": -0.36}]}, "+1": {"guest": 1.66, "atom_that_it_replaces": 0.55, "nearest_neighbours": [{"element": "Se", "count": 5, "mean_charge": -0.54, "in_the_perfect_crystal": -0.36}]}, "−1": {"guest": 1.64, "atom_that_it_replaces": 0.55, "nearest_neighbours": [{"element": "Se", "count": 4, "mean_charge": -0.71, "in_the_perfect_crystal": -0.35}]}}}, "second_code": {"method": "Our DFT code repeated the stable states in r²SCAN+rVV10 as single points on VASP's structures and spins, with its own PAW files and its own energies of the elements. It then searched each for a lower electronic state, with the spin free and the atoms held. The structures, the band edges, any change in a larger supercell and any hydrogen-like estimate are taken from the first calculation, so those aren't checked.", "levels_above_valence_band": {"(+3/+1)": {"VASP_eV": 0.11, "dft_eV": 0.11, "difference_as_percent_of_the_gap": 0.1}, "(+1/−1)": {"VASP_eV": 0.55, "dft_eV": 0.56, "difference_as_percent_of_the_gap": 0.4}}, "formation_energy_from_the_elements_in_mid_gap": {"VASP_eV": -1.58, "dft_eV": -1.55, "difference_as_percent": 1.8}, "search_by_charge": {"+3": "It found no state more than 0.05 eV lower.", "+1": "It found no state more than 0.05 eV lower.", "−1": "It found no state more than 0.05 eV lower."}}, "g0w0": {"method": "Our DFT code ran G₀W₀ from r²SCAN, without spin–orbit coupling, on the host's own cell, with a k-mesh of 4×2×2, and on the defect's closed shells, with the supercell's 60 sites and one k-point. A closed shell's quasiparticle gives the level with the atoms held, and our own code corrects that for the cell's size, taking its charge as a point. VASP's energy of the relaxation that follows is added where an electron leaves, and subtracted where one arrives. A level that takes several electrons at once is the mean of its steps. These levels weren't converged in the cell's size or checked against measurements, and a d or f level can depend strongly on the functional from which G₀W₀ starts.", "host's_gap_eV": 2.13, "levels": {"(+3/+1)": {"r²SCAN+rVV10's_level_as_percent_of_HSE06's_gap": 6, "G₀W₀'s_level_above_its_valence_band_eV": 0.14, "as_percent_of_its_gap": 6, "steps": [{"from_charge": 3, "to_charge": 2, "r²SCAN+rVV10's_relaxation_energy_eV": 0.78, "change_in_a_larger_supercell_eV": 0.01}, {"from_charge": 1, "to_charge": 2, "G₀W₀'s_level_with_the_atoms_held_eV": -0.21, "r²SCAN+rVV10's_relaxation_energy_eV": 0.18, "change_in_a_larger_supercell_eV": -0.03}]}}}}, "HSE06": {"method": {"name": "HSE06 supercell at one k-point, with the atoms relaxed from where r²SCAN+rVV10 left them after a search in PBEsol, and corrected for its size, with r²SCAN+rVV10's changes of energy in a larger supercell of 120 atoms at four k-points", "program": "Our DFT code, after the semilocal runs in VASP 6.6.1, with our own scripts for the search, the relaxations and the size correction", "known_error": "As it's run here, 22 levels of single acceptors were 0.12 eV from measured ones on average, or 29% of their mean depth. It gave no value for 2 more, which may be the harder ones. The tests of the method as it's run here weren't blind: the calculation, and our rules for which values count, were refined after results on those cases had been seen, though nothing was fitted to them."}, "values": {"host_band_gap_eV": 2.04, "stable_charges": [3, 1, -1], "transition_levels": [{"charges": "+3/+1", "above_valence_band_eV": 0.12, "below_conduction_band_eV": 1.91}, {"charges": "+1/-1", "above_valence_band_eV": 0.68, "below_conduction_band_eV": 1.36}]}}, "DD-RSH-CAM": {"method": {"name": "DD-RSH-CAM supercell at one k-point, with the atoms relaxed from where r²SCAN+rVV10 left them after a search in PBEsol, and corrected for its size, with r²SCAN+rVV10's changes of energy in a larger supercell of 120 atoms at four k-points", "program": "Our DFT code, after the semilocal runs in VASP 6.6.1, with our own scripts for the search, the relaxations and the size correction", "known_error": "As it's run here, 20 levels of single acceptors were 0.53 eV from measured ones on average, or 122% of their mean depth, and mostly too deep. We count that as a miss. It gave no value for 4 more, which may be the harder ones. The tests of the method as it's run here weren't blind: the calculation, and our rules for which values count, were refined after results on those cases had been seen, though nothing was fitted to them."}, "values": {"host_band_gap_eV": 2.16, "stable_charges": [3, 1, -1], "transition_levels": [{"charges": "+3/+1", "above_valence_band_eV": 0.2, "below_conduction_band_eV": 1.96}, {"charges": "+1/-1", "above_valence_band_eV": 0.74, "below_conduction_band_eV": 1.42}]}}}, "formation_energy_from_the_elements_in_mid_gap": {"about": "The guest comes from its element at 0 K, and any atom that it replaces returns to its own, so no compound limits their chemical potentials. The Fermi level is in the middle of HSE06's gap, and each method has its own lowest charge there. The elements have r²SCAN's structures and magnetic orders in each method, but for weak moments and moves worth under 0.05 eV, and any change that r²SCAN found in a larger supercell is added in each. Unless it's noted otherwise, the r²SCAN and rev-vdW-DF2 values are VASP's, shifted by our DFT code's difference from it on single points in r²SCAN. The HSE06 value comes from the same code and supercells as its levels, with no dispersion forces. The rev-vdW-DF2 value comes from single points in VASP on r²SCAN's structures and spins, at each charge within 0.5 eV of the lowest in r²SCAN. HSE06's and rev-vdW-DF2's formation energies haven't been checked against measurements.", "r²SCAN+rVV10": {"program": "VASP, shifted towards our DFT code", "charge": -1, "energy_eV": -1.55}, "HSE06": {"program": "our DFT code", "charge": -1, "energy_eV": -1.48, "by_charge_with_fermi_level_at_valence_band_top_eV": {"+3": -2.07, "+1": -1.82, "−1": -0.46}}, "rev-vdW-DF2": {"program": "VASP, shifted towards our DFT code", "charge": -1, "energy_eV": -1.29}, "agreement": {"on_the_sign": "they agree", "spread_eV": 0.26}}, "explaining_quantities": {"about": "These are for the first supercell, and the charges that came out stable, except those whose energy is only an estimate. Each functional relaxes from the last one's structure, and stops once it's predicted to gain under 8 meV more (16 in r²SCAN, after its first step), so distances may be a few hundredths of an Å off its own minimum, or still the last one's. One k-point can split bonds that should be equal, by as much as 6% for a soft centre in a narrow gap, and so a splitting of that size doesn't show a real distortion. A guest's move off its site may be false too. Orbitals are Kohn–Sham ones at the supercell's one k-point, which misses the band edges, and count from that functional's own valence-band top with no correction for the cell's charge, so they aren't transition levels. The nearest atoms needn't all be bonded.", "host_band_edges_on_r²SCAN+rVV10's_structure_with_the_mean_potentials_aligned": {"r²SCAN+rVV10": {"valence_band_top_eV": 0.0, "conduction_band_bottom_eV": 1.48}, "HSE06": {"valence_band_top_eV": -0.25, "conduction_band_bottom_eV": 1.75}}, "host_static_permittivity_in_r²SCAN_principal_values": [7.4, 12.0, 14.9], "r²SCAN+rVV10": {"moments_and_shares": "within VASP's atomic spheres", "nearest_atoms_of_the_replaced_atom_Å": {"Se": [2.41, 2.42, 2.44]}, "by_charge": {"+3": {"nearest_atoms_Å": {"Se": [2.59, 2.6, 2.63, 2.66]}, "guest_off_its_site_Å": 2.32, "largest_move_of_a_host_atom_Å": 2.08, "the_cell's_moment_μB": 0, "highest_filled_orbital": {"eV": -0.17, "percent_on_the_guest": 0}, "lowest_empty_orbital": {"eV": 1.25, "percent_on_the_guest": 0}}, "+1": {"nearest_atoms_Å": {"Se": [2.58, 2.67, 2.71, 2.81, 2.84]}, "guest_off_its_site_Å": 1.42, "largest_move_of_a_host_atom_Å": 0.97, "the_cell's_moment_μB": 0, "highest_filled_orbital": {"eV": 0.04, "percent_on_the_guest": 0}, "lowest_empty_orbital": {"eV": 1.46, "percent_on_the_guest": 0}}, "-1": {"nearest_atoms_Å": {"Se": [2.53, 2.54, 2.54, 2.74]}, "guest_off_its_site_Å": 0.29, "largest_move_of_a_host_atom_Å": 0.55, "the_cell's_moment_μB": 0, "highest_filled_orbital": {"eV": 0.04, "percent_on_the_guest": 0}, "lowest_empty_orbital": {"eV": 1.6, "percent_on_the_guest": 0}}}}, "HSE06": {"moments_and_shares": "Hirshfeld's and Voronoi's, in our DFT code", "nearest_atoms_of_the_replaced_atom_Å": {"Se": [2.4, 2.41, 2.43]}, "by_charge": {"+3": {"nearest_atoms_Å": {"Se": [2.6, 2.6, 2.63, 2.65]}, "guest_off_its_site_Å": 2.32, "largest_move_of_a_host_atom_Å": 2.1, "the_cell's_moment_μB": 0, "highest_filled_orbital": {"eV": -0.18, "percent_on_the_guest": 0}, "lowest_empty_orbital": {"eV": 1.82, "percent_on_the_guest": 0}}, "+1": {"nearest_atoms_Å": {"Se": [2.56, 2.69, 2.71, 2.83, 2.83]}, "guest_off_its_site_Å": 1.43, "largest_move_of_a_host_atom_Å": 0.96, "the_cell's_moment_μB": 0, "highest_filled_orbital": {"eV": 0.03, "percent_on_the_guest": 1}, "lowest_empty_orbital": {"eV": 2.04, "percent_on_the_guest": 1}}, "-1": {"nearest_atoms_Å": {"Se": [2.54, 2.54, 2.54, 2.74]}, "guest_off_its_site_Å": 0.31, "largest_move_of_a_host_atom_Å": 0.55, "the_cell's_moment_μB": 0, "highest_filled_orbital": {"eV": 0.05, "percent_on_the_guest": 2}, "lowest_empty_orbital": {"eV": 2.18, "percent_on_the_guest": 0}}}}, "DD-RSH-CAM": {"moments_and_shares": "Hirshfeld's and Voronoi's, in our DFT code", "nearest_atoms_of_the_replaced_atom_Å": {"Se": [2.4, 2.41, 2.43]}, "by_charge": {"+3": {"nearest_atoms_Å": {"Se": [2.6, 2.6, 2.63, 2.65]}, "guest_off_its_site_Å": 2.32, "largest_move_of_a_host_atom_Å": 2.11, "the_cell's_moment_μB": 0, "highest_filled_orbital": {"eV": -0.19, "percent_on_the_guest": 0}, "lowest_empty_orbital": {"eV": 1.95, "percent_on_the_guest": 0}}, "+1": {"nearest_atoms_Å": {"Se": [2.56, 2.68, 2.71, 2.83, 2.83]}, "guest_off_its_site_Å": 1.44, "largest_move_of_a_host_atom_Å": 0.97, "the_cell's_moment_μB": 0, "highest_filled_orbital": {"eV": 0.03, "percent_on_the_guest": 1}, "lowest_empty_orbital": {"eV": 2.17, "percent_on_the_guest": 1}}, "-1": {"nearest_atoms_Å": {"Se": [2.53, 2.54, 2.54, 2.74]}, "guest_off_its_site_Å": 0.31, "largest_move_of_a_host_atom_Å": 0.55, "the_cell's_moment_μB": 0, "highest_filled_orbital": {"eV": 0.04, "percent_on_the_guest": 2}, "lowest_empty_orbital": {"eV": 2.31, "percent_on_the_guest": 0}}}}}, "structure": {"host": {"relaxed_in": "r²SCAN+rVV10", "relaxed_by": "our DFT code", "cell": {"a": 4.322, "b": 9.996, "c": 12.807, "beta": 109.2}, "sites": [["As", "4e", 0.108, 0.1757, 0.4892], ["As", "4e", 0.3747, 0.1973, 0.7645], ["Se", "4e", 0.1281, 0.6193, 0.5974], ["Se", "4e", 0.3178, 0.0911, 0.3468], ["Se", "4e", 0.4401, 0.702, 0.3782]], "starting_structure": "a measured one from the Crystallography Open Database"}, "defect_in_r²SCAN+rVV10": {"supercell_vectors_Å": [[0.0, 9.996, 0.0], [0.104, 0.0, 12.094], [12.967, 0.0, 0.006]], "the_16_nearest_atoms_from_the_guest_by_charge_Å": {"+3": [["Se", -1.92, 1.17, 1.28], ["Se", 0.89, -2.29, 0.86], ["Se", -1.4, -1.04, -1.97], ["Se", 1.48, 2.12, -0.62], ["Se", 2.76, 1.25, 1.24], ["Se", 2.87, -0.9, -1.83], ["As", -2.07, -3.13, -0.88], ["Se", -1.33, -1.23, 3.53], ["As", -3.44, 1.97, -0.53], ["Se", 0.43, 3.99, 0.38], ["As", -1.07, 3.25, 2.15], ["Se", -3.39, -2.04, 0.86], ["As", 2.49, -3.07, -0.86], ["Se", -1.91, 2.92, -2.19], ["As", 0.28, -1.96, -3.62], ["Se", 0.35, 2.11, 3.77]], "+1": [["Se", 2.16, 0.72, -1.21], ["Se", -1.82, 1.52, -1.23], ["Se", -1.69, -0.3, 2.1], ["Se", -1.2, -2.33, -1.02], ["Se", 0.83, 2.19, 1.59], ["Se", 2.33, 0.48, 2.24], ["As", 1.06, -0.02, -3.14], ["As", -3.36, 0.6, 0.48], ["As", -0.99, 1.74, 3.24], ["Se", 2.96, -2.54, -0.81], ["Se", 1.05, -3.57, 1.81], ["As", 0.39, -3.41, -2.63], ["As", -3.32, 0.31, -2.9], ["Se", 0.48, 2.18, -3.89], ["As", -1.84, -4.39, 0.15], ["Se", 0.87, 4.53, -1.5]], "-1": [["Se", -0.44, 2.22, 1.15], ["Se", 1.46, 0.62, -1.99], ["Se", 1.67, -1.11, 1.56], ["Se", -2.25, -0.91, 1.27], ["As", -1.94, 1.11, 2.61], ["Se", -2.8, 0.76, -1.93], ["As", 2.26, 0.91, 2.57], ["As", 0.11, -0.54, -3.54], ["Se", 1.81, -3.15, -1.46], ["As", -4.13, -0.25, -0.17], ["Se", -2.48, -3.1, -1.5], ["Se", -0.6, -0.18, 4.22], ["Se", 3.78, 1.84, 0.86], ["Se", -0.16, -4.14, 1.26], ["As", 4.32, -0.28, -0.12], ["Se", -0.35, 3.94, -2.12]]}}}, "notes": {"on all the methods": ["Charges from +3 to −1 were calculated, in a supercell of 60 atoms whose images lie 10.0 Å apart. There, at one mean-value k-point, away from Γ, VASP relaxed 84 defect structures with PBEsol, and then, with r²SCAN+rVV10, the best at each charge that the defect held. A relaxation stops, often at its first step in the second functional, once it is predicted to gain under 4 meV more in the first or 8 meV in the second (16 after its first step), and that gain is counted. One that runs out of steps may have up to 50 meV left. The size correction (after Kumagai and Oba) uses a static permittivity of 7.4 to 14.9 by axis. Of the structures in PBEsol, 44 began from random distortions on the reported site, at charges of +3, +2, +1, 0 and −1, and 13 of these came to no usable end. Where PBEsol left other forms near the best there, the lowest few were relaxed in r²SCAN+rVV10 too. Last, five in PBEsol began from the best structure of a nearby charge. That stage, with its finds carried to nearby charges, lowered the first supercell's own state by 0.18 eV at +3 and 0.26 eV at 0. Each of two sites of As had its own search through the charges. The numbers here are for the site As2, on which the defect costs least in r²SCAN+rVV10, to within 0.05 eV, at a charge of +1.", "That near the valence-band top, and at so high a charge, (+3/+1) may not lie in the gap at all, given the error of the correction for the cell's size.", "The levels on the other site are only for information, and are from r²SCAN+rVV10's energies in the first supercell, counted from HSE06's valence-band top. On As1 it costs 0.12 eV more in mid-gap, and has (+1/0) at 0.51 eV; (0/−1) at 0.52 eV.", "At a charge of +3 it has moved so far that it is really an interstitial beside a vacancy.", "This Mg has no valence electron left to give once the defect's charge is −1, so at +1 and +3 the further holes are on the host's atoms.", "Only the nearest neighbours are listed, so longer bonds may be left out.", "An element's sites are numbered in the order in which the structure lists them.", "Every value leaves out spin–orbit coupling, which in r²SCAN+rVV10 hardly changes the host's gap.", "The host was relaxed with its symmetry kept. On a coarser k-mesh that both codes took, VASP's gap with the supercell's PAW files differs from our DFT code's in HSE06 by −0.006 eV (−0.3%), and in DD-RSH-CAM by +0.011 eV (+0.5%).", "DD-RSH-CAM's share of exact exchange comes from the electronic permittivity in r²SCAN, and wasn't made self-consistent. Fitted to the screening in the random-phase approximation on r²SCAN's bands, its inverse range is 1.20 Å⁻¹.", "The search can still miss a lower structure. In 91 settled defects of a random sample, twelve further random starting structures at each charge that they held lowered the least energy at some Fermi level by over 0.1 eV in 11, in r²SCAN's first supercell. The median of those falls was 0.4 eV (17% of the gap), and the largest 1.9 eV. Counting unstable charges too, 27 of 424 states fell by over 0.1 eV. This record's values include no such further random structures.", "At a charge of +3 and 0, the stage with random starts replaced the search's earlier state, for a gain of under 0.5 eV. That earlier state didn't go on to any larger supercell or hybrid, where it could be the lower. ", "To scale any error here, 0.1 eV is 5% of this crystal's gap in HSE06. The tests and other runs of ours that the methods' notes cite mostly used earlier builds of the programs."], "on r²SCAN+rVV10": ["Aligned by the mean electrostatic potential, HSE06's valence-band top lies 0.25 eV below r²SCAN+rVV10's, and its conduction-band bottom 0.26 eV above r²SCAN+rVV10's, whose gap is 1.48 eV with the supercell's settings. Unless it is said below, a deep level stays put while those edges move, so its depth changes by that edge's shift.", "With r²SCAN+rVV10, VASP also relaxed the states that are stable or nearly so in a larger supercell, of 120 atoms whose images lie 15.7 Å apart, and corrected them likewise. That changed their energies by +0.05 eV at +3, +0.06 eV at +2, +0.03 eV at +1, −0.05 eV at 0, −0.01 eV at 0 with the hole trapped and −0.05 eV at −1. In that cell they and the perfect crystal were last relaxed with four k-points in place of one, which by itself changed their energies by up to 0.04 eV, except that a state with a trapped or a widely spread carrier kept one, and takes that change from a state without it. The results include those changes, while the structures and the relaxation that follows a capture are the first cell's. Any other charge takes the change of the nearest one that was repeated without a trapped carrier. Counting from the valence-band top, the first cell alone gave (+3/+1) at 0.12 eV; (+1/−1) at 0.59 eV.", "The level (+3/+1) takes more than one electron at once (negative U), and there the charge +2 lies 0.12 eV higher. The level (+1/−1) takes more than one electron at once, but there the charge 0 lies 0.07 eV higher with its hole self-trapped (and its self-interaction taken out), so near that a negative U isn't shown.", "At a charge of −1, it has 4 Se at 2.53 to 2.74 Å, where As had 3 Se at 2.41 to 2.44 Å, and lies 0.3 Å off the site. At a charge of +1, it has 5 Se at 2.58 to 2.84 Å, where As had 3 Se at 2.41 to 2.44 Å (of which 1 Se is now 3.27 Å away), and lies 1.4 Å off the site, and 2 Se atoms have moved 0.8 to 1.0 Å off their sites, and two Se have formed a bond of 2.36 Å. At a charge of +3, it has 4 Se at 2.59 to 2.66 Å, where As had 3 Se at 2.41 to 2.44 Å (of which 2 Se are now 3.27 to 4.03 Å away), and lies 2.3 Å off the site, and one Se atom has moved 2.1 Å towards the defect's site, and two Se have formed a bond of 2.36 Å.", "The following capture's numbers are only for information, and aren't settled, since one of its two states is never stable. At a charge of 0 the defect can capture an electron from the conduction-band bottom, which frees 1.52 eV. The atoms then move, by 6.7 amu^½ Å in mass-weighted distance, and give 0.33 eV to phonons, so the emission peaks at 1.19 eV. Of that relaxation, 0.05 eV is the correction for the cell's size, mostly for the ions' polarisation beyond it. The motion and its forces are only those within the cell. By the forces that set off that motion, the phonons' mean energy is 19 meV, and so the Huang–Rhys factor is 18. That makes the band 0.19 eV wide at half its height in the cold, and 0.32 eV at 300 K. The two states' parabolas cross 1.1 eV up, which is the classical barrier to capture without light. Any error in HSE06's gap passes into these energies. This capture is at the level (0/−1), 0.48 eV above the valence-band top and 1.52 eV below the conduction-band bottom. That isn't among the levels above, since the state at a charge of 0 misses being stable by 0.07 eV where it comes nearest. In that state the hole traps itself. It is shared by two Se, which close from 3.95 to 3.45 Å and hold 39% and 27% of its orbital.", "With the Fermi level at the valence-band top, the formation energy is 1.60 eV at a charge of 0. By these runs that charge is never stable.", "The level (+3/+1) lies inside r²SCAN's own valence band, and would leave the gap if it moved with that edge to HSE06's.", "The chemical potentials rest on energies at 0 K in r²SCAN+rVV10, by our DFT code, of the elements, the host and any competing phases, each relaxed within its symmetry and searched for lower magnetic states in small cells. Those phases were picked from lists of known and predicted crystals by earlier calculations and learned potentials' estimates, so one may have been missed. Unmeasured cells that seem to be only the host with a little of the guest weren't counted."], "on HSE06": ["Our DFT code then relaxed the perfect cell and six of the defect's structures in HSE06, on the same lattice but without dispersion forces. The perfect cell's atoms moved by up to 0.03 Å, which gained 0.11 eV, and the defect's structures were given the same moves beforehand. The valence-band top and the gap of 2.04 eV are HSE06's by our DFT code for the crystal's own cell, whose atoms were relaxed likewise, but on a k-mesh and with its symmetry kept. That widened the gap by 0.04 eV.", "At each structure's end our DFT code searched for a lower electronic state, with the net spin free. The atoms were held in that search, so it can miss a state that is lower only once they have moved. For the states that count it found none more than 0.03 eV lower.", "With r²SCAN+rVV10, VASP also relaxed the states that are stable or nearly so in a larger supercell, of 120 atoms whose images lie 15.7 Å apart, and corrected them likewise. That changed their energies by +0.05 eV at +3, +0.06 eV at +2, +0.03 eV at +1, −0.01 eV at 0 and −0.05 eV at −1. In that cell they and the perfect crystal were last relaxed with four k-points in place of one, which by itself changed their energies by up to 0.04 eV, except that a state with a trapped or a widely spread carrier kept one, and takes that change from a state without it. HSE06 wasn't run in that cell, and its energies at those charges are given the same changes. Any other charge takes the change of the nearest one that was repeated without a trapped carrier. Where its own hole is spread and not trapped, that state takes the change of the one without it.", "As the Fermi level rises through the gap, the defect's charge goes from +3 to +1, then −1. (+3/+1) lies 0.12 eV above the valence-band top and 1.91 eV below the conduction-band bottom. It takes more than one electron at once (negative U), and there the charge +2 lies 0.14 eV higher. (+1/−1) lies 0.68 eV above the valence-band top and 1.36 eV below the conduction-band bottom. It takes more than one electron at once (negative U), and there the charge 0 lies 0.28 eV higher.", "Counting from the valence-band top, the study from r²SCAN+rVV10's energies, in HSE06's gap of 2.00 eV on r²SCAN's structure, has (+3/+1) at 0.11 eV; (+1/−1) at 0.55 eV.", "At a charge of −1, it has 4 Se at 2.54 to 2.74 Å, where As had 3 Se at 2.40 to 2.43 Å, and lies 0.3 Å off the site. At a charge of +1, it has 5 Se at 2.56 to 2.83 Å, where As had 3 Se at 2.40 to 2.43 Å (of which 1 Se is now 3.28 Å away), and lies 1.4 Å off the site, and 2 Se atoms have moved 0.8 to 1.0 Å off their sites, and two Se have formed a bond of 2.35 Å. At a charge of +3, it has 4 Se at 2.60 to 2.65 Å, where As had 3 Se at 2.40 to 2.43 Å (of which 2 Se are now 3.28 to 4.00 Å away), and lies 2.3 Å off the site, and one Se atom has moved 2.1 Å towards the defect's site, and two Se have formed a bond of 2.34 Å.", "The defect's own relaxation in HSE06 gained 0.03 eV at +3, 0.03 eV at +2, 0.02 eV at +1, 0.01 eV at 0 and 0.01 eV at −1.", "The following capture's numbers are only for information, and aren't settled, since one of its two states isn't counted as stable. At a charge of 0 the defect can capture an electron from the conduction-band bottom, which frees 1.64 eV. The atoms then move, by 6.9 amu^½ Å in mass-weighted distance, and give 0.40 eV to phonons, so the emission peaks at 1.25 eV. Of that relaxation, 0.05 eV is the correction for the cell's size, mostly for the ions' polarisation beyond it. The motion and its forces are only those within the cell. By the forces that set off that motion, the phonons' mean energy is 19 meV, and so the Huang–Rhys factor is 21. That makes the band 0.20 eV wide at half its height in the cold, and 0.34 eV at 300 K. The two states' parabolas cross 0.98 eV up, which is the classical barrier to capture without light. Any error in HSE06's gap passes into these energies. This capture is at the level (0/−1), 0.40 eV above the valence-band top and 1.64 eV below the conduction-band bottom. That isn't among the levels above, since the state at a charge of 0 misses being stable by 0.28 eV where it comes nearest. In that state, with one unpaired electron and 73% of the atoms' spin on two Se, it has 5 Se at 2.51 to 3.05 Å, where As had 3 Se at 2.40 to 2.43 Å, and lies 0.6 Å off the site."], "on DD-RSH-CAM": ["Our DFT code then relaxed the perfect cell and six of the defect's structures in DD-RSH-CAM, on the same lattice but without dispersion forces. The perfect cell's atoms moved by up to 0.03 Å, which gained 0.12 eV, and the defect's structures were given the same moves beforehand. The valence-band top and the gap of 2.16 eV are DD-RSH-CAM's by our DFT code for the crystal's own cell, whose atoms were relaxed likewise, but on a k-mesh and with its symmetry kept. That widened the gap by 0.04 eV. DD-RSH-CAM's share of exact exchange falls from 100% at short range to 11% at long range, which is the inverse of the crystal's electronic permittivity, and is half way between at 0.4 Å.", "At each structure's end our DFT code searched for a lower electronic state, with the net spin free. The atoms were held in that search, so it can miss a state that is lower only once they have moved. For the states that count it found none more than 0.03 eV lower.", "With r²SCAN+rVV10, VASP also relaxed the states that are stable or nearly so in a larger supercell, of 120 atoms whose images lie 15.7 Å apart, and corrected them likewise. That changed their energies by +0.05 eV at +3, +0.06 eV at +2, +0.03 eV at +1, −0.01 eV at 0 and −0.05 eV at −1. In that cell they and the perfect crystal were last relaxed with four k-points in place of one, which by itself changed their energies by up to 0.04 eV, except that a state with a trapped or a widely spread carrier kept one, and takes that change from a state without it. DD-RSH-CAM wasn't run in that cell, and its energies at those charges are given the same changes. Any other charge takes the change of the nearest one that was repeated without a trapped carrier. Where its own hole is spread and not trapped, that state takes the change of the one without it.", "As the Fermi level rises through the gap, the defect's charge goes from +3 to +1, then −1. (+3/+1) lies 0.20 eV above the valence-band top and 1.96 eV below the conduction-band bottom. It takes more than one electron at once (negative U), and there the charge +2 lies 0.14 eV higher. (+1/−1) lies 0.74 eV above the valence-band top and 1.42 eV below the conduction-band bottom. It takes more than one electron at once (negative U), and there the charge 0 lies 0.27 eV higher.", "Counting from the valence-band top, the study from r²SCAN+rVV10's energies, in HSE06's gap of 2.0 eV, has (+3/+1) at 0.11 eV; (+1/−1) at 0.55 eV. That puts (+3/+1) 1.88 eV and (+1/−1) 1.45 eV below HSE06's conduction-band bottom.", "At a charge of −1, it has 4 Se at 2.53 to 2.74 Å, where As had 3 Se at 2.40 to 2.43 Å, and lies 0.3 Å off the site. At a charge of +1, it has 5 Se at 2.56 to 2.83 Å, where As had 3 Se at 2.40 to 2.43 Å (of which 1 Se is now 3.29 Å away), and lies 1.4 Å off the site, and 2 Se atoms have moved 0.8 to 1.0 Å off their sites, and two Se have formed a bond of 2.34 Å. At a charge of +3, it has 4 Se at 2.60 to 2.65 Å, where As had 3 Se at 2.40 to 2.43 Å (of which 2 Se are now 3.28 to 3.99 Å away), and lies 2.3 Å off the site, and one Se atom has moved 2.1 Å towards the defect's site, and two Se have formed a bond of 2.33 Å.", "The defect's own relaxation in DD-RSH-CAM gained 0.03 eV at +3, 0.02 eV at +2, 0.02 eV at +1, 0.01 eV at 0 and 0.01 eV at −1.", "The following capture's numbers are only for information, and aren't settled, since one of its two states isn't counted as stable. At a charge of 0 the defect can capture an electron from the conduction-band bottom, which frees 1.69 eV. The atoms then move, by 6.8 amu^½ Å in mass-weighted distance, and give 0.39 eV to phonons, so the emission peaks at 1.30 eV. Of that relaxation, 0.05 eV is the correction for the cell's size, mostly for the ions' polarisation beyond it. The motion and its forces are only those within the cell. By the forces that set off that motion, the phonons' mean energy is 19 meV, and so the Huang–Rhys factor is 21. That makes the band 0.20 eV wide at half its height in the cold, and 0.34 eV at 300 K. The two states' parabolas cross 1.1 eV up, which is the classical barrier to capture without light. Any error in DD-RSH-CAM's gap passes into these energies. This capture is at the level (0/−1), 0.47 eV above the valence-band top and 1.69 eV below the conduction-band bottom. That isn't among the levels above, since the state at a charge of 0 misses being stable by 0.27 eV where it comes nearest. In that state, with one unpaired electron and 73% of the atoms' spin on two Se, it has 5 Se at 2.51 to 3.06 Å, where As had 3 Se at 2.40 to 2.43 Å, and lies 0.5 Å off the site."]}, "run_times": ["HSE06 single point, with a search for lower states, in our DFT code, 2 runs (60 atoms): 154 to 377 s each on 8 vCPUs (Intel Xeon).", "HSE06 relaxation, with a search for lower states, in our DFT code, 7 runs (60 atoms): 332 to 844 s each on 8 vCPUs (AMD EPYC, Intel Xeon).", "HSE06 band edges of the host in our DFT code (20 atoms): 18 s on 16 vCPUs (AMD EPYC).", "HSE06 relaxation of the host's own cell in our DFT code (20 atoms): 133 s on 8 vCPUs (Intel Xeon).", "HSE06 band edges of the host in our DFT code (20 atoms): 52 s on 8 vCPUs (AMD EPYC).", "DD-RSH-CAM single point, with a search for lower states, in our DFT code, 2 runs (60 atoms): 435 to 477 s each on 8 vCPUs (Intel Xeon).", "DD-RSH-CAM relaxation, with a search for lower states, in our DFT code, 7 runs (60 atoms): 523 to 1,163 s each on 8 vCPUs (AMD EPYC, Intel Xeon).", "DD-RSH-CAM band edges of the host in our DFT code (20 atoms): 24 s on 16 vCPUs (AMD EPYC).", "DD-RSH-CAM relaxation of the host's own cell in our DFT code (20 atoms): 84 s on 8 vCPUs (AMD EPYC).", "DD-RSH-CAM band edges of the host in our DFT code (20 atoms): 127 s on 8 vCPUs (Intel Xeon).", "HSE06 single point of a reference in our DFT code, 2 runs (2 atoms): 17 to 28 s each on 8 vCPUs (AMD EPYC).", "r²SCAN+rVV10 single point, with a search for lower states, in our DFT code, 4 runs (60 atoms): 68 to 149 s each on 8 vCPUs (AMD EPYC, Intel Xeon).", "r²SCAN+rVV10 single point of a reference in our DFT code, 2 runs (2 atoms): 5 to 7 s each on 8 vCPUs (Intel Xeon).", "G₀W₀ of the host in our DFT code (20 atoms): 68 s on 16 vCPUs (Intel Xeon).", "G₀W₀ of a doped supercell in our DFT code, 2 runs (60 atoms): 242 to 291 s each on 16 vCPUs (Intel Xeon)."]}